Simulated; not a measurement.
{"formula": "Au6In", "space_group": "P4/mmm", "property": "electric field gradients and quadrupole couplings", "method": {"name": "r²SCAN", "program": "dft", "known_error": "These runs use's own PAW data, which differ from the ground state's."}, "notes": ["The gradients are for atoms at rest. Vzz is the tensor's principal value of largest size. A coupling is the size of eQVzz/h, for the isotope's tabulated quadrupole moment Q (Stone, IAEA, INDC(NDS)-0833, 2021). A site's number counts its element's sites in the structure's order.", "Spin–orbit coupling is left out, which can move the gradients at and beside Au and In. In our tests it moved some heavy elements' by next to nothing, and Bi's in Bi₂Se₃ by over half."], "caution": "Some of these results are doubtful; see the notes after them.", "values": {"sites": {"Au1": {"Vzz_1e21_V_per_m2": -13.1, "asymmetry": 0.0, "Vzz_axis": "along c", "isotope": "197Au", "quadrupole_coupling_size_MHz": 173, "highest_NQR_line_MHz": 86.4}, "Au2": {"Vzz_1e21_V_per_m2": -12.3, "asymmetry": 0.0, "Vzz_axis": "along c", "isotope": "197Au", "quadrupole_coupling_size_MHz": 163, "highest_NQR_line_MHz": 81.5}, "Au3": {"Vzz_1e21_V_per_m2": 7.36, "asymmetry": 0.77, "Vzz_axis": "along c", "isotope": "197Au", "quadrupole_coupling_size_MHz": 97.4, "highest_NQR_line_MHz": 53.3}, "In": {"Vzz_1e21_V_per_m2": 1.21, "asymmetry": 0.0, "isotope": "115In", "quadrupole_coupling_size_MHz": 22.7, "highest_NQR_line_MHz": 3.78}}}, "structure": {"cell": {"a": 4.046, "c": 8.285}, "sites": [["Au", "1a", 0, 0, 0], ["Au", "1d", 0.5, 0.5, 0.5], ["Au", "4i", 0, 0.5, 0.2351], ["In", "1b", 0, 0, 0.5]], "relaxed_in": "r²SCAN", "starting_structure": "a calculated one from the Alexandria database"}, "ground_state": {"method": "r²SCAN", "program": "dft", "energy_above_hull_meV_per_atom": 70, "magnetic_order": "none"}, "notes_on_the_results": {"notes": ["By Löwdin's projections in the DFT code, Au1's d orbitals hold 9.76 electrons, and dxy + dx²−y² − (dxz + dyz)/2 − dz² is +0.05, with z along the axis of Vzz; Au2's d orbitals hold 9.73 electrons, and dxy + dx²−y² − (dxz + dyz)/2 − dz² is −0.06, with z along the axis of Vzz; Au3's d orbitals hold 9.74 electrons, and dxy + dx²−y² − (dxz + dyz)/2 − dz² is −0.01, with z along the axis of Vzz. These counts move charge from anions to cations, so they compare only between sites with like neighbours, and to about 0.03 electron. A positive imbalance makes Vzz more positive, but uneven p orbitals, which aren't counted, often outweigh it.", "The gradient at Au1, Au2 and Au3 is less sure than the known error says. Those of linear gold(I) were 11 to 38% too small, and those of square-planar gold(III) up to 1.9 mm/s off, most of all where the measured one is near zero.", "At In, a coarser mesh of k-points may change the gradient by up to a quarter, or by 0.04 × 10²¹ V/m² where it is small."]}, "run_times": {"this_property": ["r²SCAN single point with electric field gradients (7 atoms, 2,744 k-points): 57 s on 4 vCPUs (Intel Xeon).", "r²SCAN single point with electric field gradients on a coarser k-mesh as a check (7 atoms, 1,352 k-points): 45 s on 4 vCPUs (Intel Xeon).", "r²SCAN single point (7 atoms, 648 k-points): 25 s on 4 vCPUs (Intel Xeon).", "Together these used 8.5 vCPU-minutes."]}}